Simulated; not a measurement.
{"step": "Ru(Me-amd)* + H* → Ru* + HMe-amd*", "abbreviations": {"HMe-amd": "N,N'-dimethylacetamidine, C4H10N2", "Me-amd": "N,N'-dimethylacetamidinate, C4H9N2"}, "face": "CsCl-type RuSi(110)", "about": "Part of a network of reactions for the thermal atomic layer deposition of RuSi on itself. The slab was cut from the crystal at rev-vdW-DF2's lattice (a = 2.931 Å), and is 6.3 Å thick, with its lowest 50% of atoms held and Ru and Si outermost. In rev-vdW-DF2 it had the lowest surface energy of 8 endings of 5 low-index faces that aren't polar, each in its smallest cell, at chemical potentials midway between those of the film's equilibria with its two neighbouring solids. In rev-vdW-DF2's tests of this slab with Cl, CO and an adatom, a finer k-mesh than the energies' moved an energy of adsorption by up to 0.03 eV (1.5%), a wider cell (where the site was the same) by 0.02 eV (1.1%), and more held layers by 0.04 eV (2.2%), where the percentages are of those energies' mean size. The film is taken to be this form of the crystal, though it may grow in another, or be amorphous.", "method": "Plane-wave PAW DFT in our DFT code. rev-vdW-DF2 made the structures and vibrations, from starts that learned potentials proposed, and r²SCAN+rVV10, optB88-vdW and RPBE are single points on those structures. optB88-vdW is close kin to rev-vdW-DF2, so their agreement shows little, and RPBE has no dispersion, so it binds large fragments too weakly. A star marks what is adsorbed. Each fragment is alone in its cell on a clean face, where a film that grows is crowded and rough. Energies are electronic, with no zero-point energy unless they say so. The slab is Ru32Si32, with its lowest 32 atoms held, in a cell of 0.97 nm² by 25 Å, with a dipole correction. Its k-mesh is 2×2 shifted for structures and 3×3 for energies, which are extrapolated from a Gaussian smearing of 0.2 eV. Each energy had a search for lower electronic states. rev-vdW-DF2's also tested for a magnet, and the other methods have spin only where it found one. Wavenumbers are with the slab held still, so by the reduced mass the stretch of a bond to one of its atoms is too low, by up to about half where that atom is much the lighter. Reactants and products are each at their lowest found, and apart, from runs that aren't among those timed here. Atoms count as bonded within 1.22 times the sum of their covalent radii plus 0.1 Å, and hollows of different stacking aren't told apart.", "search": "The learned potential PET-MAD began 32 scans, and refined the lowest, which it also tried at 24 other places. Another learned potential climbed from 32 copies of the lowest tops. DFT tried 1 of the lowest paths, and a lower one may exist. Moves between sites and conformers are taken to be faster than the step. One calculator jumped between all these structures, which is the likely cause of any warning on its trajectory's energy.", "known_errors": ["Against 15 barriers of small molecules on Ru, Rh, Ir and NiAl, derived from measurements (three are those of functionals that match molecular beams, one of them RPBE), the mean absolute error was 0.41 eV (46% of the mean size) in rev-vdW-DF2, 0.50 (55%) in r²SCAN+rVV10, 0.35 (39%) in optB88-vdW and 0.16 (18%) in RPBE. On average rev-vdW-DF2 put the 7 from the gas 0.56 eV (77%) too low, the 5 splittings on the surface 0.29 eV (31%) too low and the 3 recombinations 0.28 eV (22%) too high. In rev-vdW-DF2, 29 differences between them of over 0.2 eV (0.87 on average) were 58% off, and 86% had the right sign. So rev-vdW-DF2 missed our pass mark (0.2 eV and 25%, with differences under 50% off and 85% right in sign). RPBE met it. Trends between faces are barely tested. No measured case had a halogen, a precursor or a large ligand, or was on Mo or a silicide.", "In all 26 whole reactions that were checked against tabulated enthalpies (of metal halides, carbonyls and RuO₄), all four methods put the way from the gaseous precursor to the film too far uphill, by a mean 1.6 to 1.9 eV a molecule (47% to 57% of the mean size). Their spread doesn't show this error, and how it's shared among the steps is unknown.", "A random 162 steps were searched again on PET-MAD alone, about three times as hard and from another seed. In rev-vdW-DF2 its top was over 0.1 eV lower (about 14% of a typical barrier) in 24, and that much higher in 11. Only 10 of the lower ones were converged saddles that lead to the products, and those were at most 0.5 eV lower.", "As a test of the program alone, VASP made r²SCAN+rVV10 single points on the same structures for 1099 steps of smaller fragments without spin. Its barriers differed from our DFT code's by a mean 0.004 eV (0.6% of their mean size), and by at most 0.03."], "outcome": "On the lowest proposed path DFT couldn't converge this step's saddle, so the barrier is only an estimate, which may be too high or too low. The top is no stationary point: DFT relaxed it with its reacting coordinates held where PET-MAD's path was highest, and with springs on any other bond within the adsorbate that was about to part. ", "reaction_energy_eV": {"rev-vdW-DF2": 0.59, "r²SCAN+rVV10": 0.45, "optB88-vdW": 0.57, "RPBE": 0.48, "range": "0.14 eV, 27% of their mean size (0.14 eV without RPBE)", "signs": "agree"}, "in_rev-vdW-DF2": {"apart": {"Ru(Me-amd)*": "Ru to 2 Ru and 2 Si", "H*": "H to 1 Ru", "Ru*": "Ru to 2 Ru and 2 Si", "HMe-amd*": "N to 1 Ru"}, "at_the_top": {"bonds_to_the_slab_Å": {"Ru1–Si(s)": [2.23, 2.32], "Ru1–Ru(s)": [2.55, 2.9], "N6–Ru(s)": [2.27], "N12–Ru(s)": [2.15]}, "own_bonds_Å": {"C2–N6": 1.47, "N6–C7": 1.37, "C7–C8": 1.51, "C7–N12": 1.32, "N12–C13": 1.47, "Ru1–H17": 1.69}, "bader_charge_e": -0.96, "bader_charges_e": {"Ru1": -0.71, "C2": 0.31, "N6": -1.04, "C7": 0.99, "C8": 0.02, "N12": -1.09, "C13": 0.32}, "work_function_eV": {"clean": 5.14, "with_it": 3.64}, "d_band_centre_of_the_bonded_atoms_when_clean_eV": -1.33, "largest_move_of_a_slab_atom_Å": 0.3, "wavenumbers_cm-1": "605i 68 77 101 119 144 151 168 202 207 213 239 253 264 334 371 449 510 535 591 714 805 953 998 1020 1074 1084 1101 1119 1133 1247 1342 1358 1377 1406 1411 1427 1433 1442 1446 1466 1513 2891 2901 2939 2962 2969 3001 3015 3027 3060"}}, "run_times": ["a search for a fragment's poses with the learned potential PET-MAD (80 atoms): 1,070 s on 16 vCPUs (Intel Xeon).", "a search for a step's saddles with the learned potential PET-MAD (81 atoms): 1,547 s on 16 vCPUs (Intel Xeon).", "rev-vdW-DF2 search for a saddle and its ends in our DFT code, with the learned potential PET-MAD choosing the steps (81 atoms): 633 s on 16 vCPUs (AMD EPYC).", "rev-vdW-DF2 relaxation of a slab in our DFT code (64 atoms): 22 s on 16 vCPUs (AMD EPYC).", "rev-vdW-DF2 single point on a slab in our DFT code, with a search for lower electronic states, 3 runs (64 to 81 atoms): 13 to 526 s each on 16 vCPUs (AMD EPYC, Intel Xeon).", "r²SCAN+rVV10 single point on a slab in our DFT code, with a search for lower electronic states, 2 runs (64 to 81 atoms): 79 to 323 s each on 16 vCPUs (AMD EPYC, Intel Xeon).", "optB88-vdW single point on a slab in our DFT code, with a search for lower electronic states, 2 runs (64 to 81 atoms): 22 to 152 s each on 16 vCPUs (AMD EPYC, Intel Xeon).", "RPBE single point on a slab in our DFT code, with a search for lower electronic states, 2 runs (64 to 81 atoms): 19 to 28 s each on 16 vCPUs (AMD EPYC).", "searches for saddles and their ends with a learned potential, and not DFT (81 atoms): 33 s on one shared H100.", "rev-vdW-DF2 force constants of an adsorbate by finite differences in our DFT code, 3 runs (81 atoms): 393 to 658 s each on 16 vCPUs (AMD EPYC, Intel Xeon)."]}